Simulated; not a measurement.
{"formula": "SrYAg2", "space_group": "Amm2", "property": "relaxed structure and formation energy", "method": {"name": "r²SCAN", "program": "dft", "known_error": "On alloys and other crystals with few anions or none in our tests, it missed measured formation enthalpies by 0.05 eV per atom and volumes by 1.5% on average. Its competing phases and elements may have used any of our builds. Put on one zero, their energies agreed within 0.13 meV per atom in nine of ten, but about one magnetic run in fifty ended in another state."}, "notes": ["A learned potential took the relaxation's first steps, and DFT finished it. No distortion of lower symmetry was looked for, except any that an order of spins or orbitals brings, so the crystal may be unstable against one.", "The hull is built from a list of measured and predicted phases of these elements, in the same method. Most of those were relaxed by a learned potential and then loosely by DFT, which in a few left the potential's cell as it was.", "In our tests the cohesive energies of 22 transition metals missed by 0.4 eV per atom on average, and a compound carries its elements' errors in proportion.", "The states at the Fermi level are averaged over about 0.1 eV.", "A label such as Ag1 counts that element's sites, in the structure's order.", "The formation energy is relative to fcc Sr (ferromagnetic in r²SCAN, unlike the real metal; the moments lower that metal by about 8 meV per Sr atom), hcp Y (ferromagnetic in r²SCAN, unlike the real metal; the moments lower that metal by about 40 meV per Y atom) and fcc Ag."], "values": {"formation_energy_eV_per_atom": -0.224, "energy_above_hull_meV_per_atom": 82, "cohesive_energy_eV_per_atom": 3.14, "band_gap_eV": 0.0, "states_at_fermi_level_per_eV_per_atom": 0.6, "unenhanced_sommerfeld_coefficient_mJ_per_K2_per_mol_of_atoms": 1.42, "density_g_per_cm3": 5.93, "volume_Å3_per_atom": 27.47, "magnetic_order": "none", "dimensions_of_bonding": 3, "is_polar": true, "nearest_neighbours_Å": {"Ag–Ag": 3.0, "Y–Ag": 3.07, "Sr–Ag": 3.14}, "neighbours": {"Sr": "7 Ag (1 at 3.14, 2 at 3.23 and 4 at 3.25 Å)", "Y": "7 Ag (2 at 3.07, 4 at 3.20 and 1 at 3.33 Å)", "Ag1": "2 Ag at 3.00 Å, 3 Sr (1 at 3.14 and 2 at 3.23 Å) and 4 Y at 3.20 Å", "Ag2": "2 Ag at 3.00 Å, 3 Y (2 at 3.07 and 1 at 3.33 Å) and 4 Sr at 3.25 Å"}, "shortest_distances_of_other_pairs_Å": {"Sr–Sr": 3.96, "Y–Y": 3.96, "Sr–Y": 3.99}, "lowest_mixture_of_other_formulas": [{"formula": "SrAg", "space_group": "Pnma", "share_of_atoms": 0.5, "formation_energy_eV_per_atom": -0.289, "structure_is_from": "the Materials Project"}, {"formula": "YAg", "space_group": "Pm-3m", "share_of_atoms": 0.5, "formation_energy_eV_per_atom": -0.323, "structure_is_from": "the Materials Project"}], "energy_above_that_mixture_meV_per_atom": 82}, "structure": {"cell": {"a": 4.886, "b": 3.957, "c": 11.369}, "sites": [["Sr", "2a", 0, 0, 0], ["Y", "2b", 0.5, 0, 0.2777], ["Ag", "2a", 0, 0, 0.7241], ["Ag", "2b", 0.5, 0, 0.571]], "relaxed_in": "r²SCAN", "before_relaxation": {"source": "a guess, made by putting other elements into a known structure and scaling its cell", "space_group": "Amm2", "cell": {"a": 4.831, "b": 4.052, "c": 11.319}, "sites": [["Sr", "2a", 0, 0, 0], ["Y", "2b", 0.5, 0, 0.2702], ["Ag", "2a", 0, 0, 0.725], ["Ag", "2b", 0.5, 0, 0.5551]]}}, "notes_on_the_results": {"notes": ["Another structure of this formula, one built by analogy with a form of YMgAg₂, in space group Fm-3m, lies 31 meV per atom above the crystal.", "No lower state came from starting with parallel or opposed spins."]}, "run_times": {"relaxation_and_ground_state": ["The learned potential PET-MAD, first guess at the structure, which DFT may not use (4 atoms): 13 s on 4 vCPUs (AMD EPYC).", "r²SCAN single point, 10 runs: from 7 s (4 atoms, 320 k-points, light settings) to 2.1 min (4 atoms, 72 k-points, spin-polarised) on 4 vCPUs (Intel Xeon), summing to 5.2 min.", "r²SCAN single point, 2 runs (8 atoms, spin-polarised, light settings): 9 s (192 k-points) and 18 s (210 k-points) on 16 vCPUs.", "r²SCAN relaxation (4 atoms, 320 k-points, 6 steps): 22 s on 4 vCPUs (Intel Xeon).", "r²SCAN relaxation (4 atoms, 1,920 k-points, 6 steps): 56 s on 16 vCPUs (Intel Xeon).", "r²SCAN single point with band energies (4 atoms, 420 k-points, bands at 318 k-points): 21 s on 4 vCPUs (Intel Xeon).", "Together these used 47 vCPU-minutes."]}}